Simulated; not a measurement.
{"formula": "Rb2HgZn2Cl6", "space_group": "P-1", "property": "orbital make-up of the electronic states", "method": {"name": "r²SCAN+rVV10, with Löwdin's projections of the states", "program": "our DFT code", "known_error": "In our tests on 61 crystals, our DFT code and VASP agreed within 0.05 eV on a centre and 1 point on a share nine times in ten, but another choice of orbitals often changes a share by 10 to 60% of itself, and typically moves a centre by 0.1 eV, or by 0.3 for an early metal's d and 0.7 for a metal's p."}, "notes": ["Our DFT code projects the states on free atoms' orbitals, made orthogonal by Löwdin's method, and our own script averages over energy, so counts and shares are approximate.", "A shell's centre is the mean energy of the middle 80% of its filled states, over all its element's atoms, and its marks are the means around their 10% and 90% points. Its count includes its share of the bonds, so a formally empty shell has one too.", "In our tests against measurement (in arXiv:1505.05245 and arXiv:2007.11150), r²SCAN put the d states of Zn and Cd 1.6 to 3.2 eV too high.", "Energies are from the valence-band top, and states are counted down to −17 eV. A shell may have gaps between its marks, so its centre is a mean and needn't be a level. Weight in a distant band can pull a mark far out, and the centre too.", "The shares of the highest filled and the lowest empty state are means over any states that are degenerate with them. Those within 0.3 eV can differ, since a flatter band nearby can outweigh that state.", "These states are calculated without spin–orbit coupling, which would split Hg 5d and Rb 4p.", "The remaining notes are on the crystal's structure and ground state.", "The gap of a halide in r²SCAN+rVV10 is typically 25 to 35% too narrow, by our tests."], "caution": "Some of these results are doubtful; see the notes after them.", "structure": {"cell": {"a": 5.664, "b": 7.028, "c": 10.316, "alpha": 68.29, "beta": 61.62, "gamma": 89.24}, "sites": [["Rb", "2i", -0.0204, 0.2425, 0.2516], ["Hg", "1a", 0, 0, 0], ["Zn", "2i", 0.4613, 0.6488, 0.3474], ["Cl", "2i", 0.3818, 0.9589, 0.3474], ["Cl", "2i", 0.4494, 0.4608, 0.8441], ["Cl", "2i", 0.1642, 0.3853, 0.6047]], "relaxed_in": "r²SCAN+rVV10", "starting_structure": "a calculated one from the Alexandria database"}, "values": {"filled_shells": {"Rb 4p": {"electrons_per_atom": 6.0, "centre_eV": -9.27, "lower_mark_eV": -9.3, "upper_mark_eV": -9.2}, "Hg 5d": {"electrons_per_atom": 10.0, "centre_eV": -4.14, "lower_mark_eV": -4.3, "upper_mark_eV": -4.0}, "Zn 3d": {"electrons_per_atom": 10.0, "centre_eV": -5.67, "lower_mark_eV": -5.8, "upper_mark_eV": -4.4}, "Cl 3p": {"electrons_per_atom": 5.7, "centre_eV": -2.03, "lower_mark_eV": -4.3, "upper_mark_eV": -1.2}}, "shares_within_0.3_eV_of_the_valence_band_top_percent": {"Cl 3p": 32, "the rest": 68}, "shares_within_0.3_eV_of_the_conduction_band_bottom_percent": {"Cl 3p": 13, "the rest": 87}, "shares_of_the_highest_filled_state_percent": {"Cl 3p": 41, "the rest": 58}, "shares_of_the_lowest_empty_state_percent": {"Cl 3p": 14, "the rest": 86}}, "ground_state": {"method": "r²SCAN+rVV10", "program": "our DFT code", "energy_above_hull_meV_per_atom": 56, "magnetic_order": "none"}, "notes_on_the_results": {"notes": ["The highest energy at which Rb 4p holds most of the states is −9.17 eV, and the next band begins 3.25 eV above that.", "The rest of the states lies in shells that aren't named, such as most elements' outer s, or in no orbital, as between the atoms. At the valence-band top and conduction-band bottom it is so large that the named shells are a poor description. Most metals' empty p shells aren't projected on, so their neighbours' counts and shares take in part of that weight.", "The remaining notes are on the crystal's structure and ground state.", "The crystal's relaxation moved far from the starting structure."]}, "run_times": {"this_property": ["Our DFT code, r²SCAN+rVV10 single point with density of states (11 atoms, 60 k-points, 630-point k-mesh for the density of states): 53 s on 16 vCPUs (Intel Xeon)."]}}